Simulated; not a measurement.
{"formula": "ZrCr2", "space_group": "I4_1/amd", "property": "orbital make-up of the electronic states", "method": {"name": "r²SCAN, with Löwdin's projections of the states", "program": "our DFT code", "known_error": "In our tests on 61 crystals, our DFT code and VASP agreed within 0.05 eV on a centre and 1 point on a share nine times in ten, but another choice of orbitals often changes a share by 10 to 60% of itself, and typically moves a centre by 0.1 eV, or by 0.3 for an early metal's d and 0.7 for a metal's p."}, "notes": ["Our DFT code projects the states on free atoms' orbitals, made orthogonal by Löwdin's method, and our own script averages over energy, so counts and shares are approximate.", "A shell's centre is the mean energy of the middle 80% of its filled states, over all its element's atoms, and its marks are the means around their 10% and 90% points. Its count includes its share of the bonds, so a formally empty shell has one too.", "Energies are from the Fermi level, and states are counted down to −17 eV. A shell may have gaps between its marks, so its centre is a mean and needn't be a level. Weight in a distant band can pull a mark far out, and the centre too.", "Densities of states are of both spins, and are converged to about 5%, except beside narrow peaks and in dips. Those at the Fermi level are averaged over about 0.1 eV, so beside a steep edge they take in its tail.", "The rest of the states lies in shells that aren't named, such as most elements' outer s, or in no orbital, as between the atoms. Most metals' empty p shells aren't projected on, so their neighbours' counts and shares take in part of that weight.", "The remaining notes are on the crystal's structure and ground state.", "r²SCAN puts the magnetic metals Cr, Fe and Co too low in energy beside many of their compounds, so one that has been made can seem unstable, most of all where that element is among its competing phases.", "r²SCAN can give a metal moments that are too large, or that the real one lacks, and can choose the wrong order.", "r²SCAN's large moments on Cr made several metals' volumes over 5% too large in our tests."], "caution": "The crystal's structure or ground state is in some doubt; see the notes after the results.", "structure": {"origin_choice": 2, "cell": {"a": 5.372, "c": 6.942}, "sites": [["Zr", "4a", 0, 0.75, 0.125], ["Cr", "8d", 0, 0, 0.5]], "relaxed_in": "r²SCAN", "starting_structure": "a measured one from the Crystallography Open Database"}, "values": {"filled_shells": {"Zr 4d": {"electrons_per_atom": 3.1, "centre_eV": -1.59, "lower_mark_eV": -3.4, "upper_mark_eV": -0.3}, "Cr 3d": {"electrons_per_atom": 5.0, "centre_eV": -1.82, "lower_mark_eV": -3.1, "upper_mark_eV": -0.5}}, "states_at_the_fermi_level_per_eV_per_atom": 0.76, "mean_states_per_eV_per_atom_in_ranges_from_the_fermi_level": {"−1.5 to 0 eV": 1.25, "−0.3 to 0 eV": 1.06, "0 to 0.3 eV": 0.64, "0 to 1.5 eV": 0.89}, "shares_at_the_fermi_level_percent": {"Cr 3d": 53, "Zr 4d": 33, "the rest": 14}, "states_at_the_fermi_level_per_eV_per_atom_of_its_element": {"Zr 4d": 0.75, "Cr 3d": 0.61}}, "ground_state": {"method": "r²SCAN", "program": "our DFT code", "energy_above_hull_meV_per_atom": 119, "magnetic_order": "antiferromagnetic"}, "notes_on_the_results": {"notes": ["Within 1.5 eV of the Fermi level the density of states, per eV and atom and averaged over about 0.1 eV, is highest (1.54) at −1.05 eV. Within 1.5 eV of the Fermi level it is lowest (0.57) at +0.90 eV.", "The remaining notes are on the crystal's structure and ground state.", "Its volume ends 7% larger than in the measured structure from which it began, which is beyond the usual error.", "The crystal's relaxation began in space group Fd-3m with 6 atoms in the primitive cell, and didn't keep that symmetry."]}, "run_times": {"this_property": ["Our DFT code, r²SCAN single point with density of states (6 atoms, 9×9×9 k-mesh, 17×17×17 k-mesh for the density of states, spin-polarised): 23 s on 16 vCPUs (AMD EPYC)."]}}